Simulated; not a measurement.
{"formula": "KVO2(SO4)", "space_group": "P2_12_12_1", "property": "electronic permittivity and Born charges", "method": {"name": "HSE06 perturbation theory, with the ions held, on the structure from r²SCAN", "program": "dft", "known_error": "In our tests of HSE06 on 19 crystals without moments, the electronic permittivity was typically 2% from the measured one, and at worst 35% too low."}, "notes": ["The indices and the reflectance, at normal incidence, hold well below the gap and above the vibrations, and the polarisability is by Clausius and Mossotti's relation. A single permittivity is a mean over directions, and the single index and the reflectance follow from the mean electronic permittivity. The principal indices are listed lowest first, and the birefringence is their spread.", "Tensors have x along a and y in the plane of a and b, and a Born tensor is that of the atom at its site's listed position, with a row for each direction of the field. An element's sites are numbered in the structure's order.", "The structure's stability wasn't tested in HSE06.", "The remaining notes are on the crystal's structure and ground state.", "In our tests on thirteen oxides of pentavalent V, the gap in r²SCAN was from 13% narrower than the measured one to 30% wider, and more often wider."], "values": {"electronic_permittivity": 2.98, "refractive_index": 1.73, "principal_refractive_indices": [1.682, 1.702, 1.794], "birefringence": 0.112, "reflectance_below_the_gap": 0.071, "electronic_polarisability_Å3_per_formula_unit": 11.9, "electronic_permittivity_tensor": [[3.22, 0, 0], [0, 2.83, 0], [0, 0, 2.9]], "born_charges_e": [{"site": "K", "mean": 1.31, "tensor": [[1.31, 0.01, 0.03], [-0.04, 1.37, -0.06], [0.03, 0.13, 1.25]]}, {"site": "V", "mean": 4.96, "tensor": [[6.59, -1.07, -0.23], [0.53, 4.28, 0.52], [0.39, 0.57, 4.01]]}, {"site": "S", "mean": 3.38, "tensor": [[2.1, -0.27, 0.09], [-0.59, 3.73, -0.91], [0.33, -0.7, 4.31]]}, {"site": "O1", "mean": -1.18, "tensor": [[-0.62, 0.08, 0.01], [0.28, -2.02, -0.74], [0.02, -0.51, -0.89]]}, {"site": "O2", "mean": -1.32, "tensor": [[-0.76, 0.07, 0.03], [0.14, -1.25, -0.14], [0.03, -0.51, -1.94]]}, {"site": "O3", "mean": -1.48, "tensor": [[-0.8, 0.25, 0.03], [0.44, -2.39, 0.49], [-0.17, 0.91, -1.25]]}, {"site": "O4", "mean": -2.67, "tensor": [[-5.19, -2.57, 2.1], [-1.51, -1.55, 0.74], [1.45, 0.83, -1.26]]}, {"site": "O5", "mean": -1.5, "tensor": [[-1.4, 0.09, -0.1], [-0.02, -1.06, -0.65], [-0.28, -0.45, -2.04]]}, {"site": "O6", "mean": -1.51, "tensor": [[-1.23, -0.14, -0.1], [-0.01, -1.1, 0.74], [-0.12, 0.49, -2.19]]}]}, "structure": {"cell": {"a": 5.437, "b": 8.322, "c": 11.09}, "sites": [["K", "4a", 0.0286, 0.1911, 0.1388], ["V", "4a", 0.034, 0.6545, 0.9382], ["S", "4a", 0.0343, 0.0509, 0.7892], ["O", "4a", 0.0103, 0.9897, 0.4935], ["O", "4a", 0.0124, 0.1484, 0.8964], ["O", "4a", 0.1138, 0.8869, 0.8105], ["O", "4a", 0.1639, 0.2895, 0.49], ["O", "4a", 0.2, 0.5576, 0.7852], ["O", "4a", 0.2111, 0.1268, 0.6984]], "relaxed_in": "r²SCAN", "starting_structure": "a calculated one from the Materials Project"}, "ground_state": {"method": "r²SCAN", "program": "dft", "energy_above_hull_meV_per_atom": 0, "magnetic_order": "none"}, "run_times": {"this_property": ["HSE06 single point (36 atoms, 12 k-points): 57 s on 16 vCPUs (Intel Xeon).", "HSE06 DFPT permittivity and Born charges with their ground state (36 atoms, 12 k-points, further k-points of its own for the field's response): 3.5 min on 32 vCPUs (Intel Xeon).", "Together these used 2.1 vCPU-hours."]}}